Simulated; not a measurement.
{"formula": "ZrGaAl", "space_group": "Pnma", "property": "relaxed structure and formation energy", "method": {"name": "r²SCAN", "program": "dft", "known_error": "On alloys and other crystals with few anions or none in our tests, it missed measured formation enthalpies by 0.05 eV per atom and volumes by 1.5% on average. Its competing phases and elements may have used any of our builds. Put on one zero, their energies agreed within 0.13 meV per atom in nine of ten, but about one magnetic run in fifty ended in another state."}, "notes": ["A learned potential took the relaxation's first steps, and DFT finished it. No distortion of lower symmetry was looked for, except any that an order of spins or orbitals brings, so the crystal may be unstable against one.", "The hull is built from a list of measured and predicted phases of these elements, in the same method. Most of those were relaxed by a learned potential and then loosely by DFT, which in a few left the potential's cell as it was.", "In our tests the cohesive energies of 22 transition metals missed by 0.4 eV per atom on average, and a compound carries its elements' errors in proportion.", "The states at the Fermi level are averaged over about 0.1 eV.", "The formation energy is relative to ω-Zr (lower in r²SCAN than its usual form), α-Ga and fcc Al.", "Our list of phases has no other structure of this formula, so none was compared."], "values": {"formation_energy_eV_per_atom": -0.64, "energy_above_hull_meV_per_atom": 0, "cohesive_energy_eV_per_atom": 4.68, "band_gap_eV": 0.0, "states_at_fermi_level_per_eV_per_atom": 0.17, "unenhanced_sommerfeld_coefficient_mJ_per_K2_per_mol_of_atoms": 0.4, "density_g_per_cm3": 5.91, "volume_Å3_per_atom": 17.61, "magnetic_order": "none", "dimensions_of_bonding": 3, "is_polar": false, "nearest_neighbours_Å": {"Ga–Al": 2.52, "Zr–Ga": 2.84}, "neighbours": {"Zr": "5 Ga (2 at 2.84, 1 at 2.91 and 2 at 2.95 Å), 6 Al at 3.00 to 3.34 Å and 4 Zr (2 at 3.45 and 2 at 3.52 Å)", "Ga": "4 Al (2 at 2.52, 1 at 2.56 and 1 at 2.64 Å) and 5 Zr (2 at 2.84, 1 at 2.91 and 2 at 2.95 Å)", "Al": "4 Ga (2 at 2.52, 1 at 2.56 and 1 at 2.64 Å), 6 Zr at 3.00 to 3.34 Å and 2 Al at 3.31 Å"}, "shortest_distances_of_other_pairs_Å": {"Ga–Ga": 3.96}, "lowest_mixture_of_other_formulas": [{"formula": "ZrAl2", "space_group": "P6_3/mmc", "share_of_atoms": 0.5, "formation_energy_eV_per_atom": -0.607, "structure_is_from": "the Materials Project"}, {"formula": "ZrGa2", "space_group": "Imma", "share_of_atoms": 0.5, "formation_energy_eV_per_atom": -0.642, "structure_is_from": "our own calculations"}], "energy_above_that_mixture_meV_per_atom": -16}, "structure": {"cell": {"a": 6.653, "b": 4.015, "c": 7.911}, "sites": [["Zr", "4c", 0.0114, 0.25, 0.1774], ["Ga", "4c", 0.2811, 0.25, 0.8875], ["Al", "4c", 0.1755, 0.25, 0.5768]], "relaxed_in": "r²SCAN", "before_relaxation": {"source": "a guess, made by putting other elements into another crystal's structure, and relaxing or resizing it with learned potentials", "space_group": "Pnma", "cell": {"a": 6.662, "b": 3.989, "c": 7.951}, "sites": [["Zr", "4c", 0.0168, 0.25, 0.1752], ["Ga", "4c", 0.2775, 0.25, 0.879], ["Al", "4c", 0.1666, 0.25, 0.5691]]}}, "notes_on_the_results": {"notes": ["The ZrGa₂ in the mixture lies 26 meV per atom below a measured form, which is in space group Cmmm (COD 1522709).", "The relaxed crystal is itself among the listed phases, one built by analogy with a form of ScGaAl.", "No lower state came from starting with parallel spins.", "It has no gap, as the valence and conduction bands overlap, by at least 0.65 eV."]}, "run_times": {"relaxation_and_ground_state": ["The learned potential PET-MAD, first guess at the structure, which DFT may not use (12 atoms): 12 s on 4 vCPUs (AMD EPYC).", "r²SCAN single point, 5 runs (12 atoms): from 10 s (168 k-points, light settings) to 22 s (420 k-points) on 4 vCPUs (AMD EPYC), summing to 80 s.", "r²SCAN relaxation (12 atoms, 200 k-points, 7 steps): 12 s on 16 vCPUs (AMD EPYC).", "r²SCAN single point with band energies, 3 runs (12 atoms, 224 k-points): from 9 s (bands at 71 k-points) to 18 s (bands at 602 k-points) on 16 vCPUs (AMD EPYC), summing to 37 s.", "r²SCAN single point with band energies (12 atoms, 224 k-points, bands at 17 k-points): 16 s on 4 vCPUs (AMD EPYC).", "Together these used 20 vCPU-minutes."]}}